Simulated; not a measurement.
{"formula": "TiIBr", "space_group": "Pmn2_1", "property": "Bader charges", "method": {"name": "r²SCAN+U+rVV10 (U = 1.4 eV on Ti), with Bader's analysis of the density", "program": "our DFT code", "known_error": "In our tests on over 100 crystals, our DFT code's and VASP's mean charges of an element differed by 0.01 e in the median, and by about 0.3 e at most, in perchlorates, where our DFT code's match a calculation with all the electrons."}, "notes": ["A Bader charge is not an oxidation state: in a salt it's usually smaller, and in an alloy it also counts how the atoms share the space.", "Our own script averages the atoms' charges, and gives any maximum of the density on a bond between two like atoms of a non-metal or metalloid to those atoms.", "The values leave out spin–orbit coupling.", "The remaining notes are on the crystal's structure and ground state.", "In our tests on five chlorides and bromides, the gap in r²SCAN with a U was up to 1.5 eV too narrow.", "r²SCAN+U+rVV10 can choose the wrong magnetic order, or give one to a crystal that really has none."], "caution": "The crystal's structure or ground state is in some doubt; see the notes after the results.", "structure": {"cell": {"a": 4.069, "b": 6.954, "c": 13.209}, "sites": [["Ti", "2a", 0, -0.0593, -0.0024], ["Ti", "2a", 0, 0.5467, 0.5], ["I", "2a", 0, 0.2835, 0.8689], ["I", "2a", 0, 0.8885, 0.6285], ["Br", "2a", 0, 0.2182, 0.3879], ["Br", "2a", 0, 0.6112, 0.1097]], "relaxed_in": "r²SCAN+U+rVV10 (U = 1.4 eV on Ti)", "starting_structure": "a calculated one from the Open Quantum Materials Database"}, "values": {"mean_charges_e": {"Ti": 1.41, "I": -0.67, "Br": -0.74}, "mean_basin_volumes_Å3": {"Ti": 13.2, "I": 44.7, "Br": 35.5}}, "ground_state": {"method": "r²SCAN+U+rVV10", "program": "our DFT code", "energy_above_hull_meV_per_atom": 7, "magnetic_order": "antiferromagnetic"}, "notes_on_the_results": {"notes": ["The remaining notes are on the crystal's structure and ground state.", "The crystal's relaxation moved far from the starting structure."]}, "run_times": {"this_property": ["Our DFT code, r²SCAN+U+rVV10 single point with Bader charges (24 atoms, 64 k-points, spin-polarised): 4.9 min on 16 vCPUs (Intel Xeon)."]}}